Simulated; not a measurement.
{"material": "amorphous SiO₂/largely crystalline HfO₂ with an oxide layer of 50% Al and 50% Y", "family": "dipole layers between amorphous silica and largely crystalline hafnia", "design": {"dopant": "Y", "codopant": "Al", "share": 50}, "added_cations_1e14_per_cm2": {"Al": 3.63, "Y": 3.63}, "method": "Learned potentials made this structure. NEP89 quenched the two films, and PET-MAD relaxed them, and then, with every mass set to 25 u, melted the middle of the stack at 5000 K, held it at 3200 K for 4.5 ps, cooled it to 1400 K in 9 ps and then to 100 K, and relaxed it. r²SCAN at 500 eV (PAW, Γ point, dipole correction) then relaxed it for up to 12 steps, towards 0.12 eV/Å. Atoms tagged 0 stayed where the potentials put them, and those tagged 2 moved as one body. The undoped stacks' and crystalline oxides' values were calculated beforehand in the DFT code, with the same PAW files. A threshold shift is the vacuum step of a blank, which is the same stack with a layer of HfO₂, less this stack's.", "check_against_measurements": "This method missed its check: for six elements, differences between mean shifts were 0.32 V off, where 0.25 was allowed and predicting no change gives 0.44. That supports a large change's direction, and not its size. The other quantities are unchecked. Measured with Al alone, in other stacks: +40 mV for each 10¹⁴/cm² (Suarez-Segovia et al., IEEE Electron Device Letters), and +0.12 V for 0.56 nm of its oxide (Zheng et al., IEEE Transactions on Electron Devices, 2022). Measured with Y alone, in other stacks: −0.14 V for 0.1 nm of its oxide, and −0.22 V for 0.7 nm (Zheng et al., IEEE Transactions on Electron Devices, 2022).", "limits": "There is no silicon channel, gate metal or fixed charge, and the layer was put at the interface by hand. The potentials have no explicit long-range electrostatics. PET-MAD's energies favour large dipoles more than r²SCAN's do, so it probably exaggerates differences between layers. The slab's free faces can set its gap. The melt's height is fixed by an assumed volume for each oxide, which the added thickness mostly repeats.", "note": "This is one small glass. Its step scatters from glass to glass by 0.6 to 1.2 V, depending on the layer, so only the mean of many is a prediction. A state's shares are as the DFT code divides it among the atoms, and another division would give other shares.", "zero_of_the_shifts": "The blank only adds HfO₂ to HfO₂, which should shift nothing, yet its vacuum step lies 0.26 ± 0.05 V from that of the stack with no layer, for an unknown cause. So the zero of these shifts is unsure by about that much, and those from the blank were mostly more negative than the measured ones. This layer's mean shift is negative from the blank and positive from the stack with no layer, so the calculation doesn't show which way it moves a threshold.", "threshold_shift_of_all_cells_V": {"mean": -0.181, "standard_error": 0.07, "cells": 128, "mean_from_the_stack_with_no_layer": 0.084}, "r2SCAN": {"vacuum_step_hafnia_less_silica_eV": -0.595, "slab_gap_eV": 4.22, "highest_filled_state_shares": {"O": 0.95, "Si": 0.01, "Hf": 0.01, "Y": 0.02, "Al": 0.0}, "lowest_empty_state_shares": {"O": 0.4, "Si": 0.01, "Hf": 0.59, "Y": 0.0, "Al": 0.0}, "threshold_shift_V": -0.964, "largest_force_left_eV_per_angstrom": 0.065, "dopants": {"Al": {"effective_coordination_number": 3.98, "oxygen_bond_angstrom": 1.759, "share_of_its_oxygens_on_Si": 0.43, "share_of_its_oxygens_on_Hf": 0.57}, "Y": {"effective_coordination_number": 5.39, "oxygen_bond_angstrom": 2.281, "share_of_its_oxygens_on_Si": 0.55, "share_of_its_oxygens_on_Hf": 0.5}}, "Si_O_Si_bridges": 38, "oxygens_on_one_Si": 19, "O_O_bonds": 0}, "structure_from_the_learned_potentials": {"cell_angstrom": [10.5, 10.5, 29.0], "elements": "O O Si O O O O Si Si O O Si O O O Si O O Si Si Si O O Si O O O Si O O Si Si O O O O O Si Si O O O Si Si O O Si O O Si O O O O O O O O O Si O Si Si O O O O Si Si O O Si O Hf O Hf O Hf Hf O O Hf Hf O O O O Hf O O O O O O O Hf O Hf O Hf O Hf O O Hf O O Hf O O O Hf O Hf O O O O O Hf O O O Hf O O O O Hf Hf O Hf Hf Hf O O O Hf O O O O O Hf O Y O O O O Al Y Al O Al Al Y O Y O O O O O", "tags": "01110100010100111001001000001100110001001010111011101010000110101111011111221112112122221122211211111212211122222222111112111212122112122221122211111111111111111111", "positions_angstrom": [[2.293, 9.936, 7.183], [7.754, 0.613, 10.174], [7.396, 6.554, 16.395], [2.585, 4.274, 13.452], [10.026, 10.475, 7.389], [9.098, 5.973, 11.73], [7.614, 9.796, 6.08], [3.198, 8.731, 6.589], [0.568, 2.601, 8.657], [1.145, 6.596, 17.288], [9.346, 1.275, 5.292], [4.576, 1.848, 11.292], [1.461, 1.271, 8.664], [9.196, 4.045, 5.423], [8.472, 1.379, 14.495], [6.199, 7.125, 9.415], [4.388, 8.918, 12.045], [6.15, 9.936, 8.235], [1.002, 10.329, 8.083], [9.299, 2.469, 13.644], [3.392, 6.002, 7.465], [3.493, 7.612, 7.742], [8.731, 3.965, 14.159], [0.441, 7.893, 5.789], [5.853, 1.203, 6.274], [0.282, 7.858, 7.43], [1.754, 5.787, 7.532], [6.083, 5.442, 6.731], [7.396, 8.02, 9.772], [5.134, 0.493, 10.496], [0.398, 6.431, 8.241], [9.341, 2.633, 6.212], [8.85, 2.396, 12.054], [3.753, 2.701, 10.179], [2.081, 8.043, 5.517], [0.166, 2.857, 7.115], [4.703, 9.292, 6.107], [3.036, 4.037, 9.676], [6.062, 10.117, 6.619], [10.09, 9.16, 5.208], [0.41, 4.376, 15.701], [6.029, 2.026, 8.734], [2.622, 5.483, 12.405], [9.2, 10.286, 5.984], [0.968, 9.465, 9.479], [1.495, 3.755, 9.247], [0.623, 9.587, 11.064], [9.614, 5.577, 7.645], [9.947, 0.209, 11.27], [1.286, 5.074, 16.86], [9.751, 2.349, 9.589], [6.267, 6.156, 8.174], [6.632, 5.634, 15.359], [4.55, 5.86, 6.264], [3.679, 1.194, 12.48], [10.116, 6.56, 5.277], [7.469, 5.895, 5.958], [5.995, 3.833, 6.735], [8.076, 2.392, 7.192], [6.293, 0.591, 9.418], [2.942, 5.057, 10.89], [9.087, 5.544, 6.068], [9.064, 1.475, 10.759], [3.85, 4.76, 8.435], [10.198, 8.27, 11.414], [1.198, 6.271, 12.353], [4.877, 7.009, 10.269], [10.473, 6.643, 11.359], [6.465, 2.39, 7.217], [0.4, 2.386, 13.885], [0.459, 6.434, 9.812], [4.835, 7.425, 11.92], [6.431, 0.095, 15.865], [7.973, 6.385, 19.857], [4.567, 0.546, 21.783], [8.059, 1.808, 23.362], [9.855, 9.82, 15.78], [4.597, 6.82, 19.468], [2.099, 2.973, 14.836], [6.305, 2.959, 23.791], [2.686, 4.266, 16.551], [6.498, 3.913, 18.314], [9.805, 4.393, 22.259], [9.691, 4.687, 20.13], [4.566, 5.795, 21.777], [9.812, 0.517, 23.736], [1.056, 0.551, 21.778], [4.561, 7.055, 23.359], [0.938, 4.338, 18.308], [7.306, 8.177, 16.313], [9.815, 8.208, 23.789], [8.062, 8.524, 21.976], [4.564, 8.522, 21.97], [4.292, 0.158, 17.535], [9.006, 6.292, 16.005], [4.56, 1.808, 23.362], [6.406, 7.468, 20.2], [4.231, 0.714, 19.494], [8.46, 8.146, 13.748], [6.18, 9.519, 17.562], [7.23, 6.033, 17.946], [1.057, 1.808, 23.361], [3.862, 6.456, 12.765], [1.056, 3.275, 21.969], [1.058, 7.058, 23.356], [2.772, 10.005, 20.148], [9.8, 7.134, 19.315], [9.636, 3.139, 18.746], [6.316, 0.517, 23.733], [4.559, 3.269, 21.967], [2.809, 5.766, 23.721], [9.812, 9.645, 22.262], [8.055, 5.801, 21.778], [2.808, 4.388, 22.257], [8.057, 3.274, 21.971], [1.051, 5.799, 21.776], [4.01, 2.204, 15.255], [2.657, 4.574, 20.151], [6.146, 10.416, 19.644], [1.054, 6.047, 19.685], [4.97, 8.026, 17.998], [2.809, 8.206, 23.787], [4.703, 5.107, 18.362], [3.224, 3.658, 18.529], [2.643, 7.169, 19.708], [6.31, 5.766, 23.735], [9.842, 9.792, 20.187], [6.309, 8.207, 23.792], [8.024, 9.832, 14.838], [6.315, 9.641, 22.265], [8.067, 0.55, 21.78], [0.957, 0.452, 19.578], [8.22, 0.497, 19.686], [6.308, 4.392, 22.261], [2.499, 1.868, 19.162], [9.807, 2.959, 23.789], [2.809, 0.516, 23.729], [8.061, 7.055, 23.363], [2.808, 2.957, 23.787], [8.411, 3.849, 17.197], [9.905, 1.785, 20.149], [1.062, 8.525, 21.965], [9.806, 5.767, 23.731], [2.812, 9.641, 22.262], [4.958, 2.593, 18.732], [5.678, 1.355, 13.934], [8.152, 9.698, 18.17], [1.761, 9.72, 12.134], [6.99, 10.258, 13.124], [10.475, 1.65, 17.715], [3.316, 9.998, 12.866], [7.9, 8.894, 11.773], [0.458, 0.406, 16.594], [3.886, 10.092, 14.53], [9.14, 4.522, 15.764], [3.576, 0.579, 15.924], [7.807, 6.048, 13.457], [5.744, 2.582, 12.099], [9.963, 8.238, 17.379], [1.868, 1.08, 15.85], [0.936, 9.768, 17.904], [7.683, 2.311, 18.95], [6.384, 7.184, 12.294], [6.725, 4.644, 20.077]]}, "structure_after_r2SCAN": {"cell_angstrom": [10.5, 10.5, 29.0], "elements": "O O Si O O O O Si Si O O Si O O O Si O O Si Si Si O O Si O O O Si O O Si Si O O O O O Si Si O O O Si Si O O Si O O Si O O O O O O O O O Si O Si Si O O O O Si Si O O Si O Hf O Hf O Hf Hf O O Hf Hf O O O O Hf O O O O O O O Hf O Hf O Hf O Hf O O Hf O O Hf O O O Hf O Hf O O O O O Hf O O O Hf O O O O Hf Hf O Hf Hf Hf O O O Hf O O O O O Hf O Y O O O O Al Y Al O Al Al Y O Y O O O O O", "tags": "01110100010100111001001000001100110001001010111011101010000110101111011111221112112122221122211211111212211122222222111112111212122112122221122211111111111111111111", "positions_angstrom": [[2.293, 9.936, 7.183], [7.739, 0.62, 10.169], [7.21, 6.559, 16.399], [2.465, 4.26, 13.465], [10.026, 10.475, 7.389], [9.039, 6.005, 11.767], [7.614, 9.796, 6.08], [3.198, 8.731, 6.589], [0.568, 2.601, 8.657], [0.944, 6.634, 17.254], [9.346, 1.275, 5.292], [4.546, 1.817, 11.265], [1.461, 1.271, 8.664], [9.196, 4.045, 5.423], [8.302, 1.408, 14.479], [6.189, 7.079, 9.451], [4.3, 8.88, 12.024], [6.15, 9.936, 8.235], [1.002, 10.329, 8.083], [9.166, 2.483, 13.645], [3.392, 6.002, 7.465], [3.493, 7.612, 7.742], [8.588, 3.968, 14.157], [0.441, 7.893, 5.789], [5.853, 1.203, 6.274], [0.282, 7.858, 7.43], [1.754, 5.787, 7.532], [6.083, 5.442, 6.731], [7.358, 8.015, 9.794], [5.112, 0.468, 10.47], [0.398, 6.431, 8.241], [9.341, 2.633, 6.212], [8.797, 2.4, 12.039], [3.736, 2.675, 10.146], [2.081, 8.043, 5.517], [0.166, 2.857, 7.115], [4.703, 9.292, 6.107], [3.03, 4.029, 9.675], [6.062, 10.117, 6.619], [10.09, 9.16, 5.208], [0.265, 4.367, 15.717], [6.029, 2.026, 8.734], [2.567, 5.461, 12.413], [9.2, 10.286, 5.984], [0.955, 9.463, 9.474], [1.493, 3.759, 9.232], [0.579, 9.584, 11.052], [9.614, 5.577, 7.645], [9.929, 0.226, 11.255], [1.128, 5.109, 16.863], [9.746, 2.356, 9.585], [6.267, 6.156, 8.174], [6.381, 5.768, 15.312], [4.55, 5.86, 6.264], [3.637, 1.156, 12.434], [10.116, 6.56, 5.277], [7.469, 5.895, 5.958], [5.995, 3.833, 6.735], [8.076, 2.392, 7.192], [6.284, 0.589, 9.411], [2.918, 5.021, 10.908], [9.087, 5.544, 6.068], [9.042, 1.484, 10.748], [3.85, 4.76, 8.435], [10.145, 8.275, 11.39], [1.161, 6.281, 12.333], [4.866, 6.938, 10.301], [10.418, 6.648, 11.358], [6.465, 2.39, 7.217], [0.258, 2.385, 13.928], [0.413, 6.42, 9.813], [4.788, 7.395, 11.946], [6.275, 0.086, 15.866], [7.793, 6.406, 19.873], [4.369, 0.594, 21.809], [7.861, 1.856, 23.388], [9.721, 9.875, 15.787], [4.421, 6.839, 19.474], [1.966, 2.994, 14.88], [6.107, 3.007, 23.817], [2.53, 4.289, 16.575], [6.306, 3.922, 18.36], [9.607, 4.442, 22.286], [9.503, 4.727, 20.14], [4.368, 5.844, 21.804], [9.614, 0.566, 23.762], [0.857, 0.599, 21.804], [4.363, 7.104, 23.385], [0.769, 4.394, 18.318], [7.233, 8.193, 16.388], [9.616, 8.257, 23.815], [7.864, 8.572, 22.002], [4.365, 8.571, 21.996], [4.145, 0.177, 17.548], [8.798, 6.246, 15.943], [4.361, 1.856, 23.388], [6.234, 7.5, 20.194], [4.05, 0.74, 19.508], [8.413, 8.196, 13.778], [6.018, 9.535, 17.587], [7.066, 6.018, 17.946], [0.858, 1.857, 23.387], [3.814, 6.421, 12.788], [0.858, 3.323, 21.995], [0.86, 7.107, 23.382], [2.583, 10.039, 20.171], [9.611, 7.176, 19.319], [9.462, 3.171, 18.751], [6.117, 0.566, 23.76], [4.36, 3.318, 21.993], [2.61, 5.814, 23.747], [9.613, 9.694, 22.288], [7.856, 5.85, 21.805], [2.609, 4.437, 22.283], [7.858, 3.322, 21.997], [0.852, 5.847, 21.802], [3.885, 2.211, 15.251], [2.452, 4.593, 20.184], [5.962, 10.438, 19.668], [0.858, 6.09, 19.71], [4.816, 8.025, 17.994], [2.611, 8.254, 23.813], [4.51, 5.124, 18.393], [3.026, 3.688, 18.571], [2.464, 7.181, 19.705], [6.111, 5.814, 23.761], [9.648, 9.835, 20.22], [6.111, 8.256, 23.818], [7.897, 9.862, 14.859], [6.116, 9.689, 22.291], [7.869, 0.599, 21.806], [0.781, 0.474, 19.608], [8.028, 0.539, 19.717], [6.109, 4.441, 22.288], [2.314, 1.89, 19.181], [9.608, 3.008, 23.815], [2.611, 0.565, 23.755], [7.862, 7.104, 23.389], [2.61, 3.006, 23.813], [8.225, 3.833, 17.185], [9.726, 1.825, 20.146], [0.863, 8.574, 21.991], [9.607, 5.815, 23.757], [2.614, 9.69, 22.288], [4.765, 2.618, 18.782], [5.559, 1.353, 13.934], [7.989, 9.783, 18.173], [1.699, 9.705, 12.139], [6.881, 10.246, 13.128], [10.329, 1.724, 17.695], [3.253, 9.975, 12.858], [7.847, 8.899, 11.8], [0.318, 0.446, 16.62], [3.77, 10.102, 14.528], [9.002, 4.483, 15.777], [3.453, 0.586, 15.926], [7.759, 6.098, 13.528], [5.693, 2.557, 12.089], [9.763, 8.277, 17.381], [1.751, 1.097, 15.891], [0.736, 9.802, 17.933], [7.506, 2.358, 18.995], [6.338, 7.205, 12.334], [6.52, 4.678, 20.109]]}, "run_times": ["melt and quench of 2 cells with the learned potential PET-MAD, 64 runs (164 atoms): 1,967 to 5,320 s each on 4 vCPUs (AMD EPYC, Intel Xeon).", "r²SCAN relaxation, 128 runs (164 atoms): 101 to 835 s each on 16 vCPUs (AMD EPYC, Intel Xeon).", "HSE06 single point, 4 runs (164 atoms): 487 to 615 s each on 16 vCPUs (AMD EPYC)."]}